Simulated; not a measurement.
{"formula": "Ag3PSe4", "space_group": "Pmn2_1", "property": "point defect", "of": {"defect": "Co on Ag's site", "site": ["Ag", "2a", 0, 0.1622, 0]}, "method": {"name": "r²SCAN supercell at one k-point, searched from several starting structures in PBEsol, corrected for its size, and set against HSE06's band edges", "program": "VASP 6.6.1, with our DFT code for the band edges and the permittivity, and pydefect 0.10.1 for the correction", "known_error": "Twenty-nine levels of Ti to Cu, nearly all in tetrahedral semiconductors, were 0.2 eV from measured ones on average, but both in gaps of over 3.5 eV were 0.8 too high; formation energies were 0.5 eV off for Schottky and Frenkel pairs, nearly all in halides, and a like calculation of neutral oxygen vacancies was 0.8 eV off."}, "notes": ["The remaining notes are on the crystal's structure and ground state.", "r²SCAN puts Cu's and Ag's filled d levels too high, so such a compound's gap is typically 0.6 to 1.1 eV too narrow, and can close."], "caution": "Some of these results are doubtful; see the notes after them.", "values": {"stable_charges": null, "transition_levels": null, "formation_energy_with_fermi_level_at_valence_band_top_eV": null, "formation_energy_with_fermi_level_in_mid_gap_eV": null}, "structure": {"cell": {"a": 7.959, "b": 7.343, "c": 6.674}, "sites": [["Ag", "2a", 0, 0.1622, 0], ["Ag", "4b", 0.2045, 0.2793, 0.3778], ["P", "2a", 0, 0.7984, 0.4077], ["Se", "2a", 0, 0.0645, 0.5694], ["Se", "2a", 0, 0.8105, 0.0744], ["Se", "4b", 0.2252, 0.6372, 0.5032]], "relaxed_in": "r²SCAN", "starting_structure": "a calculated one from the Materials Project"}, "ground_state": {"method": "r²SCAN", "program": "our DFT code", "energy_above_hull_meV_per_atom": 2, "magnetic_order": "none"}, "notes_on_the_results": {"notes": ["Charges from +4 to −2 were calculated, in a supercell of 48 atoms whose images lie 9.9 Å apart. There, at one mean-value k-point, away from Γ, VASP relaxed 35 defect structures with PBEsol, and then, with r²SCAN, the best at each charge that the defect held. A relaxation stops, often at its first step in the second functional, once it is predicted to gain under 4 meV more in the first or 8 meV in the second, and that gain is counted. One that runs out of steps may have up to 50 meV left. The size correction (after Kumagai and Oba) uses a static permittivity of 10.7 to 11.8 by axis. Of two sites it is on the one that is lowest at a charge of +2, by 0.16 eV in PBEsol. Its other charges were started only there, and on another site its levels may differ.", "The band edges are HSE06's, by our DFT code, 1.4 eV apart. Aligned by the mean electrostatic potential, HSE06's valence-band top lies 0.38 eV below r²SCAN's, and its conduction-band bottom 0.21 eV above r²SCAN's, whose gap is 0.82 eV with the supercell's settings. Unless it is said below, a deep level stays put while those edges move, so its depth changes by that edge's shift.", "The defect's levels aren't settled, since at a charge of −2 the whole cell rearranged. Started from the same rearrangement, the perfect supercell gains nothing that matters in PBEsol, so the rearrangement is the defect's own, and reaches too far for this cell.", "The study goes on without counting those runs of the defect, so none of the numbers below is settled. That leaves no calculated state at a charge of −2, though one there may be stable. It may lie far lower, so any formation energy below may be far too high, and any charge beyond those that were calculated is a guess. As the Fermi level rises through the gap, the defect's charge goes from +1 to 0. (+1/0) lies 0.55 eV above the valence-band top and 0.85 eV below the conduction-band bottom.", "At a charge of +1, with three unpaired electrons and 84% of the atoms' spin on one Co, it has 4 Se at 2.39 to 2.46 Å, where Ag had 4 Se at 2.63 to 2.96 Å and 2 Ag at 3.12 Å, and lies 0.5 Å off the site. At a charge of 0, with two unpaired electrons and 94% of the atoms' spin on one Co, it has 4 Se at 2.39 to 2.48 Å, where Ag had 4 Se at 2.63 to 2.96 Å and 2 Ag at 3.12 Å, and lies 0.5 Å off the site.", "Formation energy, not settled: 1.17 eV with the Fermi level in mid-gap (0.61 eV at the valence-band top and 1.17 eV at the conduction-band bottom), under the conditions of growth that favour the defect most, with chemical potentials, counted from the elements at 0 K, of −1.00 eV for Co and −0.26 eV for Ag, in equilibrium with solid Ag₂PSe₃ from the Materials Project, solid Ag₇PSe₆ from the Materials Project and solid CoSe₂ from the Materials Project. These energies put the crystal 2 meV per atom above its competing phases of other formulas, which is within the functional's error, so it is taken as level with them, which narrows the chemical potentials' range or fixes them.", "At a charge of +1 the defect can capture an electron from the conduction-band bottom, which frees 0.85 eV. Its luminescence isn't settled, since its levels aren't, so these numbers are only for information. The atoms then move, by 4.7 amu^½ Å in mass-weighted distance, and give 0.11 eV to phonons, so the emission peaks at 0.74 eV. Of that relaxation, 0.05 eV is the correction for the cell's size, mostly for the ions' polarisation beyond it. The motion and its forces are only those within the cell. They relax too little within the cell for the phonons' energy to be told from noise, but by a classical estimate the band is 0.18 eV wide at half its height at 300 K. As it came, that energy is 28 meV, for a Huang–Rhys factor of 3.8, which is only for information. The two states' parabolas cross 1.3 eV up, which is the classical barrier to capture without light. Any error in HSE06's gap passes into these energies.", "At a charge of −2 at least one starting structure didn't settle, or rearranged the whole cell, and is left out. Where Co has a partly filled d or f shell, its levels are less sure, since r²SCAN misplaces such a shell.", "These further numbers aren't settled. A state at a charge of −2 isn't counted, since the whole cell rearranged. If it is counted, then by r²SCAN's own states, at +4, +3, +2, +1, 0, −1 and −2, the uncounted state at a charge of −2 misses being stable by 0.57 eV.", "Places off the site weren't searched at a charge of +2, and so small an ion may lie lower at one. Only the nearest neighbours are listed, so longer bonds may be left out.", "The remaining notes are on the crystal's structure and ground state.", "The crystal's relaxation moved far from the starting structure."]}, "run_times": {"this_property": ["Our DFT code, r²SCAN single point (16 atoms, 36 k-points): 24 s on 4 vCPUs (AMD EPYC).", "Our DFT code, HSE06 single point with band energies (16 atoms, 54 k-points, bands at 1 k-point): 6.0 min on 16 vCPUs (Intel Xeon).", "Our DFT code, r²SCAN single point with band energies (16 atoms, 54 k-points, bands at 4 k-points): 28 s on 4 vCPUs (AMD EPYC).", "Our DFT code, r²SCAN DFPT Γ-point phonons, permittivity and Born charges with their ground state (16 atoms, 72 k-points, 252-point k-mesh for the density and further k-points of its own for the field's response): 6.7 min on 16 vCPUs (Intel Xeon).", "pydefect, finite-size charge corrections, 37 runs: 2 to 5 s each on 4 vCPUs, summing to 1.8 min.", "Its runs, timed or not, include those on the perfect crystal, and any on an element, but not those behind its hull of competing phases."]}}